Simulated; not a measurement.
{"formula": "CuZn2AlTe4", "space_group": "I-42m", "property": "large polarons", "method": {"name": "r²SCAN+rVV10, by Fröhlich's model and Feynman's solution of it, from the band masses, the Born charges and the vibrations at Γ, with the response to a field in r²SCAN", "program": "dft", "known_error": "In our tests on six simple semiconductors and halides, the electrons' coupling lay within 20% of the value that follows from measurements in five (listed by Devreese, arXiv:cond-mat/0004497) and was half of it in CuCl (whose measured phonon we took from memory), and holes, edges of d or f bands and compounds of Pb, Bi or Po weren't tested."}, "notes": ["Spin–orbit coupling is left out. Where an edge is made of the levels of Te, other than s levels, it can change that carrier's mass severalfold, and the other values change with the mass.", "Masses are in electron masses, at the polar phonons' energy from each band edge, and α is the Fröhlich coupling. The model leaves out short-range forces, which can trap a carrier whatever its α.", "Here k is in the reciprocal vectors of the cell that is given.", "The remaining notes are on the crystal's structure and ground state.", "r²SCAN+rVV10 puts Cu's and Ag's filled d levels too high, so such a compound's gap is typically 0.6 to 1.1 eV too narrow, and can close.", "With spin–orbit coupling a gap in r²SCAN+rVV10 is usually too narrow, so it needn't be nearer the real one than the gap without."], "structure": {"cell": {"a": 6.048, "c": 12.057}, "sites": [["Cu", "2a", 0, 0, 0], ["Zn", "4d", 0, 0.5, 0.25], ["Al", "2b", 0, 0, 0.5], ["Te", "8i", 0.2457, 0.2457, 0.1226]], "relaxed_in": "r²SCAN+rVV10", "starting_structure": "a calculated one from the Alexandria database"}, "values": {"electron_frohlich_coupling": 0.196, "electron_polaron_binding_meV": 5.4, "electron_polaron_mass_m_e": 0.14, "hole_frohlich_coupling": 0.377, "hole_polaron_binding_meV": 10, "hole_polaron_mass_m_e": 0.54, "mean_longitudinal_polar_phonon_meV": 28}, "ground_state": {"method": "r²SCAN+rVV10", "program": "dft", "energy_above_hull_meV_per_atom": 0, "magnetic_order": "none"}, "notes_on_the_results": {"notes": ["ε∞ is 8.23 and ε₀ is 10.3, and 1/ε∞ − 1/ε₀, as a mean over directions, is 0.0242. The longitudinal polar modes that screen most lie between 24 and 40 meV.", "Electrons, at Γ: the conductivity mass is 0.13, and α uses ⟨√m⟩² = 0.13. Summed over the polar modes, α is 0.20, and with a mean phonon of 28 meV the length √(ħ/2mω) is 32.7 Å. The polaron is bound by 5.4 meV, and its mass is 0.14. Another valley at the zone-boundary point k = (0.5, 0.5, 0), 0.10 eV further from the gap, is left out.", "Holes, at Γ: the conductivity mass is 0.51, and α uses ⟨√m⟩² = 0.47. Summed over the polar modes, α is 0.38, and with a mean phonon of 28 meV the length √(ħ/2mω) is 17.1 Å. The polaron is bound by 10.4 meV, and its mass is 0.54. By direction and band, the masses run from about 0.14 to 0.83 or more, so one mass stands for them only roughly.", "Each band within 0.12 eV of an edge is calculated out to 0.4 Å⁻¹ from it, and interpolated smoothly between the calculated directions. The conductivity mass is from the carriers' mean squared speed in those bands, by Boltzmann's weights. Their kT is set to two fifths of the phonons' energy, so that a parabolic band's current would be carried at that energy.", "For the coupling and the range of masses, a band is taken as a parabola in each direction, which understates α and the polaron's mass where it flattens further out. Where it doesn't reach the phonons' energy, the parabola is fitted where it comes nearest to that, and is rough. In the coupling, a split-off band counts by its Boltzmann factor at 300 K, or is left out if it's over 0.04 eV away and flat in some direction. A polaron's mass is the conductivity mass times the factor that Feynman's whole solution gives for the ellipsoid that best fits its band."]}, "run_times": {"this_property": ["r²SCAN+rVV10 finite-difference Γ-point phonons with their ground state (8 atoms, 75 k-points): 3.2 min on 16 vCPUs (AMD EPYC).", "r²SCAN DFPT permittivity and Born charges with their ground state (8 atoms, 75 k-points, 672-point k-mesh for the field's response in a reduced basis): 8.6 min on 16 vCPUs (AMD EPYC).", "r²SCAN+rVV10 single point with band energies, 4 runs (8 atoms, 75 k-points): from 28 s (bands at 14 k-points) to 62 s (bands at 49 k-points) on 4 vCPUs (Intel Xeon), summing to 2.7 min.", "Together these used 3.3 vCPU-hours."]}}